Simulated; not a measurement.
{"formula": "Ni12Al3Sb", "space_group": "P4/mmm", "property": "Mössbauer parameters", "of": {"nucleus": "121Sb"}, "method": {"name": "r²SCAN", "program": "dft", "known_error": "In our tests its isomer shifts missed 16 measured ones by 0.5 mm/s on average, and its quadrupole couplings missed 83 measured ones of various elements, three of them Sb's, by 10% in the median."}, "notes": ["The parameters are for atoms at rest. Velocities are for the γ ray of 37.13 keV. The coupling is eQVzz, for the ground level's tabulated quadrupole moment Q of −543 mb (Stone, IAEA, INDC(NDS)-0833, 2021).", "The hyperfine field rests on the calculated magnetic order, leaves out its orbital and dipolar parts, and isn't given as a value. At Sb in Pd₂MnSb it was 15% too large (Phys. Rev. C 13, OSTI 7362589).", "The isomer shift is against InSb, from the density at the nucleus by a straight line that is fitted to the measured shifts of 16 sites. In our tests that line put InSb itself at +0.47 mm/s, and not at zero. How well it ranks similar crystals hasn't been tested.", "Spin–orbit coupling is left out, which can move the gradients at and beside Sb. In our tests it moved some heavy elements' by next to nothing, and Bi's in Bi₂Se₃ by over half.", "The gradients are those of the magnetic state, whose order, uneven filling of the orbitals or slight distortion can give a site a gradient or an asymmetry that the structure's symmetry forbids."], "caution": "The crystal's structure or ground state is in some doubt; see the notes after the results.", "values": {"sites": {"Sb": {"isomer_shift_mm_per_s": 2.75, "quadrupole_coupling_mm_per_s": -2.75, "Vzz_1e21_V_per_m2": 6.27, "asymmetry": 0, "Vzz_axis": "along c", "contact_hyperfine_field_T": null}}}, "structure": {"cell": {"a": 3.577, "c": 14.207}, "sites": [["Ni", "1a", 0, 0, 0], ["Ni", "1b", 0, 0, 0.5], ["Ni", "2g", 0, 0, 0.2449], ["Ni", "4i", 0, 0.5, 0.1218], ["Ni", "4i", 0, 0.5, 0.3661], ["Al", "1c", 0.5, 0.5, 0], ["Al", "2h", 0.5, 0.5, 0.2426], ["Sb", "1d", 0.5, 0.5, 0.5]], "relaxed_in": "r²SCAN", "starting_structure": "a calculated one from the Alexandria database"}, "ground_state": {"method": "r²SCAN", "program": "dft", "energy_above_hull_meV_per_atom": 7, "magnetic_order": "antiferromagnetic", "kind_of_order_is_decided_in_this_method": false}, "notes_on_the_results": {"notes": ["At Sb the calculation gives a contact hyperfine field of zero.", "By Löwdin's projections, Sb's valence shell holds 1.61 s and 3.56 p electrons, of which the p orbital along the axis of Vzz holds 1.16 electrons, and the two across it 1.20 each on average. These counts move charge from anions to cations, so they compare only between sites with like neighbours, and to about 0.03 electron. In our tests an imbalance of under 0.2 electron followed the gradient poorly. In a few test crystals an s electron was worth about −19 mm/s of shift, and a p electron +1.", "The remaining notes are on the crystal's structure and ground state.", "The magnetic order is undecided, since the lowest states are too close to rank with confidence. DFT often gives a metal weak moments that the real one lacks, so this one's may not be real."]}, "run_times": {"this_property": ["r²SCAN single point with electric field gradients, 2 runs (32 atoms, spin-polarised): 62 s (128 k-points) and 93 s (288 k-points) on 16 vCPUs (AMD EPYC).", "r²SCAN single point (32 atoms, 676 k-points, spin-polarised): 2.9 min on 16 vCPUs (AMD EPYC).", "Together these used 87 vCPU-minutes."]}}